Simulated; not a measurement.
{"formula": "Sr2MgOsO6", "space_group": "I4/m", "property": "relaxed structure and formation energy", "method": {"name": "r²SCAN", "program": "dft", "known_error": "On oxides and halides in our tests, it missed measured formation enthalpies by 0.07 eV per atom and volumes by 1% on average. Its competing phases and elements may have used any of our builds. Put on one zero, their energies agreed within 0.13 meV per atom in nine of ten, but about one magnetic run in fifty ended in another state."}, "notes": ["A learned potential took the relaxation's first steps, and DFT finished it. No distortion of lower symmetry was looked for, except any that an order of spins or orbitals brings, so the crystal may be unstable against one.", "The values with spin–orbit coupling rest on a further run, with no atom moved and the spins started along c. All the others leave it out.", "The hull is built from a list of measured and predicted phases of these elements, in the same method. Most of those were relaxed by a learned potential and then loosely by DFT, which in a few left the potential's cell as it was.", "In our tests the cohesive energies of 22 transition metals missed by 0.4 eV per atom on average, and a compound carries its elements' errors in proportion.", "The states at the Fermi level are averaged over about 0.1 eV.", "A label such as O1 counts that element's sites, in the structure's order.", "The formation energy is relative to fcc Sr (ferromagnetic in r²SCAN, unlike the real metal; the moments lower that metal by about 8 meV per Sr atom), hcp Mg, hcp Os and O₂ molecules.", "Our list of phases has no other structure of this formula, so none was compared.", "Without a U, r²SCAN can turn an insulating oxide or halide with moments into a metal.", "The magnetic orders were compared without spin–orbit coupling, which is strong on Os, and can change which is lowest.", "r²SCAN can give a metal moments that are too large, or that the real one lacks, and can choose the wrong order."], "caution": "Some of these results are doubtful; see the notes after them.", "values": {"formation_energy_eV_per_atom": -2.472, "energy_above_hull_meV_per_atom": 0, "cohesive_energy_eV_per_atom": 5.52, "band_gap_eV": 0.0, "states_at_fermi_level_per_eV_per_atom": 0.34, "unenhanced_sommerfeld_coefficient_mJ_per_K2_per_mol_of_atoms": 0.81, "density_g_per_cm3": 6.61, "volume_Å3_per_atom": 12.21, "magnetic_order": "ferromagnetic", "kind_of_order_is_decided_in_this_method": true, "net_moment_μB_per_formula_unit": 2.0, "formation_energy_with_spin_orbit_eV_per_atom": -2.476, "band_gap_with_spin_orbit_eV": 0.0, "states_at_fermi_level_with_spin_orbit_per_eV_per_atom": 0.36, "dimensions_of_bonding": 3, "is_polar": false, "nearest_neighbours_Å": {"Os–O": 1.91, "Mg–O": 2.04, "Sr–O": 2.63}, "neighbours": {"Sr": "12 O (4 at 2.63, 4 at 2.77 and 4 at 2.96 Å) [SrO₁₂ cuboctahedron]", "Mg": "6 O (4 at 2.04 and 2 at 2.05 Å) [MgO₆ octahedron]", "Os": "6 O (4 at 1.91 and 2 at 1.92 Å) [OsO₆ octahedron]", "O1": "1 Os at 1.92 Å, 1 Mg at 2.05 Å and 4 Sr at 2.77 Å", "O2": "1 Os at 1.91 Å, 1 Mg at 2.04 Å and 4 Sr (2 at 2.63 and 2 at 2.96 Å)"}, "shortest_distances_of_other_pairs_Å": {"Sr–Mg": 3.41, "Sr–Os": 3.41, "Sr–Sr": 3.92, "Mg–Os": 3.92}, "lowest_mixture_of_other_formulas": [{"formula": "Sr3MgOs2O9", "space_group": "P-3m1", "share_of_atoms": 0.375, "formation_energy_eV_per_atom": -2.355, "structure_is_from": "Alexandria"}, {"formula": "Sr11Os4O24", "space_group": "I4_1/a", "share_of_atoms": 0.325, "formation_energy_eV_per_atom": -2.4, "structure_is_from": "the Materials Project"}, {"formula": "MgO", "space_group": "Fm-3m", "share_of_atoms": 0.15, "formation_energy_eV_per_atom": -2.973, "structure_is_from": "the Materials Project"}, {"formula": "Sr2OsO6", "space_group": "P-3", "share_of_atoms": 0.15, "formation_energy_eV_per_atom": -2.091, "structure_is_by_analogy": true}], "energy_above_that_mixture_meV_per_atom": -49}, "structure": {"cell": {"a": 5.548, "c": 7.934}, "sites": [["Sr", "4d", 0, 0.5, 0.25], ["Mg", "2a", 0, 0, 0], ["Os", "2b", 0, 0, 0.5], ["O", "4e", 0, 0, 0.258], ["O", "8h", 0.2286, 0.2873, 0]], "relaxed_in": "r²SCAN", "before_relaxation": {"source": "a calculated one from the Materials Project", "space_group": "I4/m", "cell": {"a": 5.616, "c": 7.983}, "sites": [["Sr", "4d", 0, 0.5, 0.25], ["Mg", "2a", 0, 0, 0], ["Os", "2b", 0, 0, 0.5], ["O", "4e", 0, 0, 0.2569], ["O", "8h", 0.2363, 0.2788, 0]]}}, "measured": ["The measured magnetic order is antiferromagnetic, at low temperature (quoted by Wakabayashi et al., Nature Communications, 2019).", "The measured Néel temperature is 110 K (quoted by Wakabayashi et al., Nature Communications, 2019).", "A real order can be non-collinear, or repeat over a longer distance than any of the few arrangements that are calculated."], "notes_on_the_results": {"notes": ["Through its 12 O, Sr shares faces with 6 Sr, 4 Mg and 4 Os, and corners with 12 Sr. Through its 6 O, Mg shares faces with 8 Sr, and corners with 6 Os. Through its 6 O, Os shares faces with 8 Sr, and corners with 6 Mg.", "The relaxed crystal is itself among the listed phases, one from the Materials Project, and the Materials Project or the COD lists a sample in its space group.", "The Os ions lie on a symmetry axis and, by a rough count from the net moment, may have their d level partly filled. Uniform strains that split it led to no clearly lower state, but no run started from a Jahn–Teller distortion that alternates from ion to ion. So r²SCAN could have missed a gap that needs such a distortion, or an order of the orbitals or charges."]}, "run_times": {"relaxation_and_ground_state": ["r²SCAN single point, 6 runs (10 atoms): from 7 s (6×6×6 k-mesh, light settings) to 15 s (6×6×6 k-mesh, spin-polarised, light settings) on 4 vCPUs, summing to 67 s.", "r²SCAN single point, 7 runs (spin-polarised): from 6 s (20 atoms, 108 k-points, light settings) to 34 s (40 atoms, 128 k-points, light settings) on 16 vCPUs (AMD EPYC), summing to 81 s.", "r²SCAN relaxation, 8 runs (spin-polarised): from 9 s (10 atoms, 300 k-points, 5 steps) to 3.0 min (40 atoms, 84 k-points, 9 steps) on 16 vCPUs (AMD EPYC), summing to 10 min.", "r²SCAN single point with band energies, 2 runs (10 atoms, 1,024 k-points, spin-polarised): 14 s (bands at 18 k-points) and 20 s (bands at 242 k-points) on 16 vCPUs (AMD EPYC).", "r²SCAN single point with density of states (10 atoms, 6×6×6 k-mesh, 12×12×12 k-mesh for the density of states, spin-polarised): 9 s on 16 vCPUs (AMD EPYC).", "r²SCAN+SOC single point with density of states (10 atoms, 6×6×6 k-mesh, 12×12×12 k-mesh for the density of states): 75 s on 16 vCPUs (AMD EPYC).", "Together these used 3.7 vCPU-hours."]}}